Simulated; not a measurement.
{"material": "amorphous Ge₃₉As₇Te₃₀Se₂₄", "family": "infrared chalcogenide glasses", "design": {"base": "Ge", "second": "As", "second_percent": 7, "third": "Te", "third_percent": 30, "fourth": "Se", "fourth_percent": 24}, "nominal_atomic_percent": {"As": 7.0, "Ge": 39.0, "Se": 24.0, "Te": 30.0}, "method": "One cell of this glass, which learned potentials quenched from the melt and DFT then relaxed. One cell's values scatter about the glass's. The melts were cooled under a load, which was chosen to bring six trial glasses near their measured densities. So fast a quench leaves more disorder than a real glass has, and the composition may really crystallise or unmix. VASP then calculated the cells in r²SCAN+rVV10 at one k-point, without spin. A cell counts as relaxed if no force is over 0.15 eV/Å. A learned potential proposes how the ions follow a strain or a field, and directions in which it slides are pinned. That can leave one cell's modulus a fifth too high. The moduli are Voigt's averages, an upper bound. Neighbours are counted within 0.4 Å of the sum of their covalent radii but not across four-membered rings, and their means are over the atoms. The mean bond length averages each kind of bond's median. The formation energy is from the elements' crystals and molecules, whose runs had their own cutoff and k-meshes, with no correction. The electrons' responses are plain r²SCAN's. The spectrum is of independent electrons on a finer mesh, with the empty bands raised by HSE06's shift. Tauc's line is fitted where α is 100,000 to 400,000 per cm. The index is at 1550 nm, from that spectrum alone. The index leaves out the defects' absorption, below the Tauc gap or under 0.25 eV in r²SCAN. A nearly gapless cell's index can be a fifth from the others'.", "check_against_measurements": {"summary": "Against measurements on chalcogenide films and glasses, this method's mean error, and its root-mean-square error in a change, were: density 3% low and 4% (32 cases, and 1 with no value); Young's modulus 14% low and 20% (32 cases); index 7% high and 11% (18 cases); dielectric constant κ 4% high and 24% (8 cases, and 2 with no value); Tauc gap 22% low and 29% (27 cases). Over amorphous materials of all sorts, they were 1% high and 2% for 50 bond lengths, and 1% high and 13% for 53 coordination numbers. Between like materials the Tauc gap did no better than predicting no change. There were too few cases to judge dielectric constant κ. No formation energy or thermal conductivity was compared.", "properties": {"density": {"bar": "met", "least_change_taken_as_resolved": "10%"}, "Young's modulus": {"bar": "missed, with an error in a change of 20%, against a bar of 13% and 44% for predicting no change", "least_change_taken_as_resolved": "22%"}, "refractive index": {"bar": "missed, with an error in a change of 11%, against a bar of 3.5% and 22% for predicting no change", "least_change_taken_as_resolved": "13%"}, "mean bond length": {"bar": "missed, with an error in a change of 2.7% among films, against a bar of 2% and 22% for predicting no change", "least_change_taken_as_resolved": "4%"}, "mean coordination number": {"bar": "missed, with an error in a change of 13% (15% among films), against a bar of 10% and 69% for predicting no change", "least_change_taken_as_resolved": "17%"}}, "failed": {"Tauc gap, between like materials": "an error in a change of 29%, against a bar of 9% and 24% for predicting no change"}}, "atoms_in_the_cell": {"As": 6, "Ge": 39, "Se": 24, "Te": 30}, "density_g_per_cm3": 5.044, "youngs_modulus_gpa": 25.907, "mean_coordination": 2.909, "mean_bond_length_angstrom": 2.561, "formation_energy_ev_per_atom": -0.033, "bulk_modulus_gpa": 18.516, "shear_modulus_gpa": 10.225, "failures": [], "structure_from_the_learned_potential": {"cubic_cell_side_angstrom": 14.287, "positions_angstrom": {"As": [[0.434, 0.906, 13.808], [1.46, 0.861, 1.752], [13.341, 5.447, 9.581], [13.866, 3.261, 2.662], [12.593, 1.466, 3.886], [14.207, 13.97, 3.271]], "Ge": [[1.196, 1.997, 6.711], [2.675, 13.119, 1.282], [0.286, 10.317, 2.587], [10.056, 10.259, 9.916], [8.857, 9.465, 3.998], [7.064, 13.659, 4.08], [12.349, 5.177, 3.188], [6.866, 8.344, 10.434], [12.76, 7.8, 10.324], [4.38, 6.377, 11.996], [13.709, 12.917, 14.001], [12.243, 7.759, 2.567], [13.017, 2.394, 0.503], [6.427, 4.556, 1.797], [8.368, 12.152, 7.148], [10.438, 13.299, 4.334], [2.643, 9.163, 6.123], [7.763, 1.917, 11.977], [5.774, 9.803, 13.753], [5.249, 1.493, 1.524], [6.424, 9.868, 3.414], [14.169, 11.163, 10.479], [1.858, 8.06, 0.363], [5.991, 13.079, 11.331], [4.981, 4.246, 8.841], [2.965, 4.966, 7.335], [7.578, 6.055, 10.235], [12.494, 3.795, 11.294], [1.978, 12.243, 8.188], [5.025, 7.645, 3.334], [2.496, 6.275, 3.451], [1.747, 4.053, 13.78], [9.939, 5.814, 10.679], [8.641, 5.822, 3.736], [0.477, 6.822, 5.021], [10.378, 0.16, 10.615], [6.352, 1.2, 8.958], [1.349, 12.158, 4.649], [9.709, 1.503, 2.375]], "Se": [[4.568, 14.001, 0.082], [10.248, 3.979, 12.145], [10.195, 11.007, 5.287], [4.482, 8.01, 10.289], [0.418, 8.941, 11.218], [4.201, 3.639, 1.332], [13.533, 8.824, 0.833], [10.922, 1.339, 0.184], [11.736, 8.998, 8.528], [2.163, 5.566, 11.829], [3.365, 12.12, 3.275], [8.751, 13.177, 2.41], [5.224, 2.34, 7.269], [7.063, 5.365, 8.07], [10.264, 4.061, 3.507], [10.982, 7.594, 11.913], [1.422, 11.562, 14.207], [5.277, 0.956, 3.818], [2.607, 8.75, 2.723], [1.216, 5.819, 1.294], [13.033, 5.256, 5.457], [6.152, 11.671, 5.063], [13.427, 4.421, 13.466], [6.554, 11.069, 1.326]], "Te": [[13.982, 11.047, 7.851], [8.561, 0.441, 5.895], [9.448, 7.445, 5.519], [11.04, 5.231, 8.407], [8.313, 13.422, 12.425], [4.759, 7.539, 5.956], [12.978, 1.443, 10.443], [7.993, 9.266, 12.59], [10.088, 9.044, 1.698], [12.924, 1.549, 6.477], [1.275, 7.146, 7.516], [7.901, 9.437, 8.343], [13.206, 9.003, 4.709], [10.65, 12.684, 8.602], [6.07, 12.945, 8.686], [2.448, 3.617, 5.05], [7.614, 2.321, 0.763], [12.206, 11.972, 12.08], [4.273, 11.295, 12.195], [8.088, 6.731, 1.34], [1.711, 13.062, 10.646], [6.642, 4.351, 4.4], [5.06, 1.293, 11.306], [8.771, 2.083, 9.348], [4.679, 7.46, 0.068], [3.833, 10.454, 8.078], [1.625, 3.158, 8.956], [12.485, 12.381, 2.044], [2.649, 14.045, 6.38], [6.432, 4.713, 12.126]]}}, "structure_relaxed_by_dft": {"cubic_cell_side_angstrom": 14.366, "positions_angstrom": {"As": [[0.364, 0.786, 13.923], [1.332, 0.648, 1.807], [13.509, 5.567, 9.7], [13.891, 3.058, 2.744], [12.555, 1.414, 3.908], [14.157, 13.833, 3.341]], "Ge": [[1.211, 2.065, 6.61], [2.638, 13.062, 1.263], [0.263, 10.219, 2.611], [10.061, 10.398, 10.042], [8.721, 9.56, 4.096], [6.998, 13.702, 4.136], [12.394, 5.068, 3.066], [6.913, 8.45, 10.484], [12.931, 7.914, 10.484], [4.479, 6.451, 12.226], [13.731, 12.881, 14.067], [12.089, 7.799, 2.694], [13.062, 2.323, 0.536], [6.536, 4.652, 1.447], [8.318, 12.213, 7.167], [10.393, 13.317, 4.413], [2.908, 9.16, 6.09], [7.917, 1.839, 12.003], [5.755, 9.938, 13.829], [5.177, 1.451, 1.505], [6.241, 9.779, 3.412], [14.278, 11.295, 10.474], [1.563, 7.958, 0.308], [5.953, 13.138, 11.326], [5.171, 4.338, 8.838], [3.104, 4.911, 7.363], [7.722, 6.18, 10.339], [12.638, 3.873, 11.414], [1.9, 12.386, 8.084], [5.108, 7.092, 3.663], [2.451, 6.491, 3.492], [1.852, 3.966, 14.006], [10.099, 5.969, 10.815], [8.816, 5.906, 3.619], [0.451, 6.862, 5.07], [10.557, 0.157, 10.809], [6.514, 1.23, 8.947], [1.355, 12.038, 4.496], [9.726, 1.561, 2.448]], "Se": [[4.44, 14.098, 0.02], [10.374, 4.077, 12.216], [10.181, 11.025, 5.368], [4.54, 7.991, 10.399], [0.496, 9.099, 11.319], [4.251, 3.663, 1.242], [13.459, 8.856, 0.874], [10.881, 1.523, 0.184], [11.856, 9.143, 8.716], [2.308, 5.489, 12.061], [3.455, 12.057, 3.201], [8.696, 13.221, 2.506], [5.412, 2.42, 7.257], [7.348, 5.324, 8.179], [10.245, 3.988, 3.693], [11.187, 7.687, 12.109], [1.389, 11.569, 14.189], [5.223, 0.953, 3.813], [2.414, 8.853, 2.561], [1.19, 5.724, 1.482], [13.138, 5.24, 5.4], [6.136, 11.703, 5.127], [13.56, 4.382, 13.629], [6.495, 11.147, 1.352]], "Te": [[13.995, 11.089, 7.858], [8.522, 0.456, 5.93], [9.598, 7.489, 5.464], [11.22, 5.404, 8.526], [8.307, 13.433, 12.372], [5.187, 7.741, 6.219], [13.128, 1.505, 10.548], [7.999, 9.448, 12.635], [10.008, 9.329, 1.763], [12.977, 1.678, 6.467], [1.467, 7.147, 7.493], [8.019, 9.509, 8.375], [13.355, 9.082, 4.78], [10.593, 12.77, 8.717], [5.955, 13.069, 8.66], [2.534, 3.715, 4.991], [7.564, 2.196, 0.762], [12.25, 12.015, 12.065], [4.214, 11.342, 12.195], [8.406, 7.014, 1.241], [1.743, 13.213, 10.565], [6.585, 4.656, 4.191], [5.203, 1.373, 11.308], [8.945, 2.083, 9.419], [4.616, 7.635, 0.186], [3.749, 10.562, 8.177], [1.753, 3.119, 8.896], [12.39, 12.495, 1.955], [2.563, 14.128, 6.178], [6.583, 4.857, 12.275]]}}, "run_times": ["melt and quench on a learned NEP in LAMMPS, and an anneal on PET-MAD-S 1.6, 6 runs (99 to 101 atoms): 1,143 to 1,543 s each on 4 vCPUs (AMD EPYC).", "r²SCAN+rVV10 relaxation in VASP, 6 runs (99 to 101 atoms): 474 to 1,529 s each on 16 vCPUs (AMD EPYC).", "r²SCAN response to a field in VASP, 4 runs (99 to 101 atoms): 2,364 to 4,491 s each on 16 vCPUs (AMD EPYC).", "r²SCAN+rVV10 force constants in VASP, 4 runs (99 to 101 atoms): 542 to 998 s each on 16 vCPUs (AMD EPYC, Intel Xeon).", "r²SCAN+rVV10 elastic constants in VASP, 6 runs (99 to 101 atoms): 874 to 1,074 s each on 16 vCPUs (AMD EPYC).", "HSE06 levels in VASP, 4 runs (99 to 101 atoms): 194 to 304 s each on 16 vCPUs (AMD EPYC).", "r²SCAN optical spectrum in VASP, 4 runs (99 to 101 atoms): 551 to 875 s each on 16 vCPUs (AMD EPYC)."]}